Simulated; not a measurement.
{"material": "bilayer Bi₂Te₂Se", "family": "van der Waals bilayers", "design": {"layer": "Bi2Te2Se"}, "joint": "bilayer Bi₂Te₂Se", "method": "Two layers in vacuum, at 0 K, with their atoms and lattice relaxed in r²SCAN+rVV10 (PAW, 500 eV, and 700 eV for the lattice). They are also pressed up to 1.2 Å closer and relaxed again, and the lower minimum is kept. Stiffnesses are those between the layers' centres of mass, with each plane of atoms free to move as a whole, and that for shear is the mean of two directions. The parted layers keep the joint's lattice. Where a crystal has two unlike gaps that alternate, only one is calculated. Band gaps are found on a k-mesh, where any spin–orbit shift is r²SCAN's, and any shift to HSE06 is interpolated from a mesh that may be coarser. Energies and forces have no spin–orbit coupling or dipole correction. No other stacking, magnetic order or charge-density wave is sought.", "check_against_measurements": {"summary": "Against the shear modes of few-layer graphene, hBN and 18 stacks of chalcogenides, measured by Raman scattering or pump and probe, the mean shear stiffness was 38% off in a change between two of them, and it met the check's bar only without Bi₂Te₃ (Zhao et al., 2014), which had been set aside beforehand. It was too low in every case, and by 26 to 62% in the tellurides, among them MnBi₂Te₄ (Bartram et al., 2022), the only magnet or ternary, and one crystal's softer direction was threefold off (Froehlicher et al., 2017). Against breathing modes the normal stiffness was too low in 17 of 20 crystals, and most of its error is from Bi₂Te₃ and MnBi₂Te₄, whose measurements others contradict. The gap was 0.15 Å wider on average than 26 bulk crystals' (Crystallography Open Database), or 0.08 Å without the four whose outermost atoms are pnictogens. The work of separation missed its bar, and at 0.19 J/m² off in a change did no better than predicting none.", "properties": {"shear stiffness": {"bar": "met", "least_change_taken_as_resolved": "40%"}, "normal stiffness": {"bar": "missed, with an error in a change of 76% on all 20 crystals, against a bar of 28%, and 104% for predicting no change", "least_change_taken_as_resolved": "80%"}, "gap between the layers": {"bar": "missed, with an error in a change of 0.33 Å, against a bar of 0.15, and 0.64 for predicting no change", "least_change_taken_as_resolved": "0.35 Å"}}, "failed": {"work of separation": "an error in a change of 0.19 J/m², against a bar of 0.10 and 0.19 for predicting no change"}}, "start": "The layers began as they lie in a library's structure of the crystal, which a learned potential had relaxed. Their gap began at 3.45 Å. Once relaxed, they were pressed 1.2 Å closer and relaxed again, which led to the same energy, within 0.002 J/m².", "spins": "The calculation has no spin polarisation.", "k_mesh": [15, 15], "values": {"normal_stiffness_GPa_per_nm": 34.0, "breathing_mode_per_cm": 15.6, "breathing_mode_share_of_rigid_motion": 0.99, "shear_stiffness_GPa_per_nm": 15.4, "shear_modes_per_cm": [10.5, 10.5], "gap_between_outermost_nuclei_angstrom": 3.102, "nearest_atoms": "Te–Te", "nearest_distance_angstrom": 3.97, "work_of_separation_J_per_m2": 0.292, "rigid_pull_angstrom_and_J_per_m2": [[-0.3625, 0.0327], [-0.1825, 0.0072], [-0.0025, 0.0], [0.1775, 0.0052], [0.3575, 0.0186], [0.5375, 0.0368], [0.7175, 0.0575], [0.8975, 0.0789], [1.0775, 0.1]], "one_layer_as_it_lies_in_the_joint": {"method": "HSE06 plus r²SCAN's spin–orbit shift", "band_gap_eV": 0.64}, "bilayer": {"method": "HSE06 plus r²SCAN's spin–orbit shift; so small a gap may close between the mesh's points", "band_gap_eV": 0.27}}, "structure_before_relaxing": {"lattice_angstrom": [[4.3718, 0.0, 0.0], [-2.1859, 3.7861, 0.0], [0.0, 0.0, 32.4]], "symbols": ["Bi", "Te", "Se", "Bi", "Te", "Bi", "Te", "Se", "Bi", "Te"], "positions_angstrom": [[0.0, 0.0, 12.729], [0.0, 2.524, 14.477], [2.186, 1.262, 10.894], [0.0, 2.524, 9.06], [0.0, 0.0, 7.312], [2.186, 1.262, 23.34], [0.0, 0.0, 25.088], [0.0, 2.524, 21.506], [0.0, 0.0, 19.671], [2.186, 1.262, 17.923]], "layer": [0, 0, 0, 0, 0, 1, 1, 1, 1, 1]}, "structure": {"lattice_angstrom": [[4.2948, 0.0, 0.0], [-2.1474, 3.7194, 0.0], [0.0, 0.0, 32.4]], "symbols": ["Bi", "Te", "Se", "Bi", "Te", "Bi", "Te", "Se", "Bi", "Te"], "positions_angstrom": [[0.0, 0.0, 12.891], [0.0, 2.48, 14.65], [2.147, 1.24, 11.039], [0.0, 2.48, 9.183], [0.0, 0.0, 7.429], [2.147, 1.24, 23.22], [0.0, 0.0, 24.974], [0.0, 2.48, 21.364], [0.0, 0.0, 19.512], [2.147, 1.24, 17.752]], "layer": [0, 0, 0, 0, 0, 1, 1, 1, 1, 1]}, "run_times": ["r²SCAN+rVV10 relaxation of the lattice in the DFT code, 2 runs (10 atoms): 77 to 132 s each on 16 vCPUs (AMD EPYC).", "r²SCAN+rVV10 relaxation (10 atoms): 8 s on 16 vCPUs (AMD EPYC).", "r²SCAN+rVV10 relaxation, 2 runs (5 atoms): 70 to 71 s each on 4 vCPUs (AMD EPYC).", "r²SCAN+rVV10 single points, 6 runs (10 atoms): 113 to 620 s each on 16 vCPUs (AMD EPYC, Intel Xeon).", "r²SCAN+rVV10 band edges, 4 runs (5 to 10 atoms): 10 to 26 s each on 16 vCPUs (AMD EPYC, Intel Xeon).", "r²SCAN spin–orbit band edges, 2 runs (5 to 10 atoms): 80 to 89 s each on 16 vCPUs (AMD EPYC, Intel Xeon).", "HSE06 band edges, 2 runs (5 to 10 atoms): 19 to 131 s each on 16 vCPUs (AMD EPYC)."]}